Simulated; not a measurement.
{"material": "R-3m Y₂C(0001) on P4₂/mnm TaO₂(100)", "family": "joints between two conductors", "design": {"substrate": "TaO2", "film": "Y2C", "fit": 1}, "method": "One abrupt interface between two stoichiometric slabs in vacuum, at 0 K, with the film strained to the substrate. Indices are on the axes of each space group's standard setting. Each crystal was relaxed beforehand in r²SCAN+rVV10 in VASP. The learned potential PET-MAD ranked its faces and endings, and with D3 chose the arrangement, and but for magnetic metals and some other magnets set the film's thinning and inner displacements and each slab's far face, which DFT holds as they are. r²SCAN+rVV10 in our DFT code (PAW, 480 eV, dipole correction) relaxed up to 6 Å on each side of the interface, and the same atoms of each slab alone, for up to three pairs of endings. The values are those of the pair with the highest work of separation less the cost of its two cuts, which is the potential's less what the bare slabs gain in DFT.", "check_against_measurements": {"summary": "The works were compared with published values for 30 pairs. The 6 pairs of solid elements, whose values rest on estimated surface energies, were 0.27 J/m² off (root mean square), but the 24 of a metal on a carbide, nitride or boride, mostly measured as liquid drops and then raised by 28% (the median by which the solid metals' calculated surface energies exceed their liquids' measured surface tensions), were 1.3 J/m² too high on average, and their differences hardly beat predicting none (1.15 against 1.26 J/m²). The work functions of 41 faces, nearly all of elements, were 0.31 eV off, and 0.11 eV too low on average. Works between other compounds, and the distance, are unchecked. About a fifth of the library was added after this comparison: most of its magnets, ordered alloys and semimetals, every crystal of over 24 atoms, and those with Pr, Nd or a noble gas.", "properties": {"work of separation": {"bar": "missed, with an error in a change of 1.18 J/m², against a bar of 0.45 and 1.44 for predicting no change", "least_change_taken_as_resolved": "1.45 J/m²"}, "contact potential": {"bar": "missed, with an error in a change of 0.41 eV, against a bar of 0.30 and 0.82 for predicting no change", "least_change_taken_as_resolved": "0.45 eV"}}}, "warnings": ["Nothing tests how far the two crystals would react in time, or whether this interface could be grown. Other faces, endings or oxygen contents can give very different values."], "caution": "Some of these results are doubtful; see the notes after them.", "substrate": {"formula": "TaO2", "space_group": "P4_2/mnm", "lattice_lengths_A": [4.948, 4.948, 2.853], "face": "(100)", "cells_in_the_ending": 1, "outer_planes_before_relaxing": "O, Ta at 1.1 Å, O at 2.1 Å, O at 2.5 Å", "on_the_relaxed_bare_face": "each element's outermost atom lies at a depth of 0.0 Å for O and 1.2 Å for Ta", "bare_work_function_eV": 4.58}, "film": {"formula": "Y2C", "space_group": "R-3m", "lattice_lengths_A": [3.61, 3.61, 18.305], "face": "(0001)", "cells_in_the_ending": 1, "outer_planes_before_relaxing": "Y, C at 1.3 Å, Y at 2.7 Å", "on_the_relaxed_bare_face": "each element's outermost atom lies at a depth of 0.0 Å for Y and 1.1 Å for C", "note": "The lattice lengths are the unstrained crystal's, and the bare levels the strained film's.", "bare_work_function_eV": 3.87}, "fit": "7 cells of Y₂C(0001) on 6 of TaO₂(100), with [5-4-10] along [01-3], in 84.7 Å² and 132 atoms; the film is strained by +3.6% and +3.5% in the plane and −2.4% along its normal", "values": {"work_of_separation_J_per_m2": 2.25, "shortest_distance_across_A": 2.3, "contact_potential_eV": -0.72}, "standard_errors": {}, "definitions": {"work_of_separation_J_per_m2": "The energy to part the interface into two relaxed slabs, with the film still strained.", "shortest_distance_across_A": "The shortest distance between an atom of the substrate and one of the film.", "contact_potential_eV": "The film's work function less the substrate's, on the bare faces that join."}, "search": ["the learned potential PET-MAD, with D3's dispersion, relaxed 32 placings, and has a work of separation of 1.99 J/m² for this one", "TaO₂ ends, before relaxing and in one cell of its face, in O, Ta at 1.1 Å, O at 2.1 Å, O at 2.5 Å", "Y₂C ends, before relaxing and in one cell of its face, in Y, C at 1.3 Å, Y at 2.7 Å"], "other_endings": [], "bonding": "shortest distance across 2.30 Å (Y–O, the film's atom first); contacts within 1.17 times their covalent radii and 0.7 Å of both atoms' shortest: Y–O 17.7 per nm² at 2.30–2.93 Å, Y–Ta 2.4 per nm² at 3.06–3.16 Å", "structure": {"cell_A": [[8.56, 4.948, 0.0], [-8.56, 4.948, 0.0], [0.0, 0.0, 35.84]], "symbols": "O Ta O O Ta O O Ta O O Ta O O Ta O O Ta O O Ta O O Ta O O Ta O O Ta O O Ta O O Ta O O Ta O O Ta O O Ta O O Ta O O Ta O O Ta O O Ta O O Ta O O Ta O O Ta O O Ta O O Ta O O Ta O O Ta O O Ta O O Ta O O Ta O O Ta O Y C Y Y C Y Y C Y Y C Y Y C Y Y C Y Y C Y Y C Y Y C Y Y C Y Y C Y Y C Y Y C Y Y C Y", "substrate_atoms": 90, "positions_from_the_learned_potential_A": [[-4.28, 5.33, 6.61], [-5.7, 4.9, 7.84], [4.28, 3.62, 8.53], [-5.71, 6.23, 9.19], [-4.28, 7.4, 10.22], [2.85, 3.62, 11.19], [-4.28, 6.05, 11.64], [-5.71, 4.95, 12.68], [4.28, 3.85, 13.76], [-5.71, 6.26, 14.15], [4.18, 2.46, 15.21], [2.84, 3.69, 16.31], [-4.4, 6.13, 16.79], [-5.79, 4.87, 17.43], [4.41, 4.88, 19.07], [-1.42, 5.33, 6.61], [-2.85, 4.9, 7.84], [-1.42, 8.56, 8.53], [-2.86, 6.23, 9.19], [-1.43, 7.4, 10.22], [5.7, 3.62, 11.19], [-1.43, 6.05, 11.64], [-2.85, 4.95, 12.68], [-1.43, 8.78, 13.72], [-2.9, 6.31, 14.18], [-1.37, 7.38, 15.13], [5.71, 3.49, 16.27], [-1.38, 6.1, 16.7], [-2.62, 4.98, 17.85], [7.15, 4.73, 18.91], [-7.13, 5.33, 6.61], [0.0, 9.84, 7.84], [1.43, 3.62, 8.53], [-0.0, 1.28, 9.19], [1.43, 2.45, 10.22], [-0.0, 3.62, 11.19], [1.42, 1.1, 11.64], [0.0, 0.0, 12.68], [1.43, 3.84, 13.72], [0.01, 1.4, 14.23], [1.55, 2.51, 15.16], [0.04, 3.55, 16.16], [1.43, 1.35, 16.86], [-0.01, 0.04, 17.46], [1.33, 5.15, 19.09], [1.43, 5.33, 6.61], [0.0, 4.9, 7.84], [1.43, 8.56, 8.53], [-0.0, 6.23, 9.19], [1.43, 7.4, 10.22], [-0.0, 8.56, 11.19], [1.42, 6.05, 11.64], [0.0, 4.95, 12.68], [1.42, 8.79, 13.7], [-0.02, 6.24, 14.13], [1.3, 7.41, 15.1], [-0.07, 8.55, 16.2], [1.48, 6.31, 16.76], [0.06, 4.89, 17.51], [-7.2, 4.63, 18.94], [4.28, 5.33, 6.61], [2.86, 4.9, 7.84], [-4.28, 3.62, 8.53], [2.85, 6.23, 9.19], [4.28, 7.4, 10.22], [-5.71, 3.62, 11.19], [4.28, 6.05, 11.64], [2.85, 4.95, 12.68], [-4.29, 3.83, 13.68], [2.85, 6.36, 14.19], [-4.13, 2.54, 15.14], [-5.72, 3.57, 16.07], [4.31, 6.26, 16.74], [2.87, 5.11, 17.6], [-4.48, 4.18, 18.74], [7.14, 5.33, 6.61], [5.71, 4.9, 7.84], [-1.42, 3.62, 8.53], [5.7, 6.23, 9.19], [-1.43, 2.45, 10.22], [-2.86, 3.62, 11.19], [-1.43, 1.1, 11.64], [5.71, 4.95, 12.68], [-1.42, 3.85, 13.7], [5.74, 6.3, 14.13], [-1.53, 2.56, 15.18], [-2.91, 3.69, 16.3], [-1.46, 1.29, 16.74], [5.69, 4.95, 17.47], [-2.71, 6.21, 19.39], [2.73, 4.05, 29.23], [1.09, 5.46, 28.01], [3.14, 6.17, 26.63], [1.11, 5.49, 23.21], [3.16, 6.26, 21.83], [2.74, 4.12, 20.64], [-0.94, 4.76, 29.23], [-2.57, 6.17, 28.01], [-0.53, 6.88, 26.63], [-2.52, 6.18, 23.28], [-0.47, 6.94, 21.81], [-0.88, 4.8, 20.56], [0.28, 1.22, 29.23], [-1.35, 2.63, 28.01], [0.69, 3.34, 26.63], [-1.33, 2.65, 23.21], [0.71, 3.32, 21.95], [0.28, 1.09, 20.68], [-4.61, 5.46, 29.23], [2.32, 1.93, 28.01], [4.36, 2.63, 26.63], [2.34, 1.92, 23.22], [4.4, 2.65, 22.01], [-4.45, 5.44, 20.67], [5.17, 6.88, 29.23], [-5.02, 3.34, 28.01], [-2.98, 4.05, 26.63], [-5.02, 3.33, 23.22], [-2.96, 4.05, 21.97], [5.18, 6.86, 20.57], [-2.16, 8.29, 29.23], [4.76, 4.75, 28.01], [6.81, 5.46, 26.63], [4.81, 4.77, 23.23], [6.78, 5.52, 21.96], [-2.24, 8.18, 20.54], [1.5, 7.58, 29.23], [-0.13, 8.99, 28.01], [-6.65, 4.76, 26.63], [-0.15, 8.96, 23.22], [-6.67, 4.72, 22.01], [1.51, 7.63, 20.53]], "relaxed_positions_A": [[-4.28, 5.33, 6.61], [-5.7, 4.9, 7.84], [4.28, 3.62, 8.53], [-5.71, 6.23, 9.19], [-4.28, 7.4, 10.22], [2.85, 3.62, 11.19], [-4.28, 6.05, 11.64], [-5.71, 4.95, 12.68], [4.33, 3.85, 13.74], [-5.68, 6.28, 14.14], [4.18, 2.46, 15.22], [2.87, 3.69, 16.25], [-4.26, 6.09, 16.76], [-5.78, 4.93, 17.44], [4.39, 5.11, 19.12], [-1.42, 5.33, 6.61], [-2.85, 4.9, 7.84], [-1.42, 8.56, 8.53], [-2.86, 6.23, 9.19], [-1.43, 7.4, 10.22], [5.7, 3.62, 11.19], [-1.43, 6.05, 11.64], [-2.85, 4.95, 12.68], [-1.42, 8.8, 13.76], [-2.86, 6.3, 14.18], [-1.35, 7.36, 15.14], [5.75, 3.46, 16.33], [-1.33, 6.03, 16.68], [-2.61, 5.03, 17.85], [7.18, 4.74, 18.84], [-7.13, 5.33, 6.61], [0.0, 9.84, 7.84], [1.43, 3.62, 8.53], [-0.0, 1.28, 9.19], [1.43, 2.45, 10.22], [-0.0, 3.62, 11.19], [1.42, 1.1, 11.64], [0.0, 0.0, 12.68], [1.4, 3.87, 13.7], [0.02, 1.41, 14.17], [1.57, 2.53, 15.13], [-0.02, 3.45, 16.15], [1.41, 1.32, 16.71], [0.06, 0.04, 17.42], [1.3, 5.55, 19.16], [1.43, 5.33, 6.61], [0.0, 4.9, 7.84], [1.43, 8.56, 8.53], [-0.0, 6.23, 9.19], [1.43, 7.4, 10.22], [-0.0, 8.56, 11.19], [1.42, 6.05, 11.64], [0.0, 4.95, 12.68], [1.42, 8.81, 13.73], [-0.01, 6.25, 14.11], [1.33, 7.38, 15.11], [-0.04, 8.46, 16.3], [1.41, 6.11, 16.63], [0.07, 4.74, 17.55], [-7.18, 4.67, 18.95], [4.28, 5.33, 6.61], [2.86, 4.9, 7.84], [-4.28, 3.62, 8.53], [2.85, 6.23, 9.19], [4.28, 7.4, 10.22], [-5.71, 3.62, 11.19], [4.28, 6.05, 11.64], [2.85, 4.95, 12.68], [-4.33, 3.85, 13.7], [2.83, 6.34, 14.13], [-4.16, 2.53, 15.15], [-5.73, 3.54, 16.17], [4.22, 6.14, 16.63], [2.81, 5.11, 17.68], [-4.4, 4.24, 18.76], [7.14, 5.33, 6.61], [5.71, 4.9, 7.84], [-1.42, 3.62, 8.53], [5.7, 6.23, 9.19], [-1.43, 2.45, 10.22], [-2.86, 3.62, 11.19], [-1.43, 1.1, 11.64], [5.71, 4.95, 12.68], [-1.4, 3.84, 13.68], [5.68, 6.3, 14.1], [-1.56, 2.52, 15.13], [-2.86, 3.61, 16.33], [-1.48, 1.12, 16.6], [5.61, 4.94, 17.47], [-2.66, 6.3, 19.37], [2.69, 4.22, 29.12], [1.06, 5.63, 27.89], [3.1, 6.34, 26.52], [1.08, 5.66, 23.22], [3.12, 6.42, 21.86], [2.68, 4.28, 20.62], [-0.98, 4.93, 29.12], [-2.61, 6.34, 27.89], [-0.57, 7.05, 26.52], [-2.57, 6.36, 23.24], [-0.5, 7.14, 21.79], [-0.88, 5.02, 20.55], [0.25, 1.39, 29.12], [-1.39, 2.81, 27.89], [0.65, 3.52, 26.52], [-1.37, 2.85, 23.16], [0.7, 3.51, 21.94], [0.27, 1.31, 20.56], [-4.65, 5.64, 29.12], [2.28, 2.1, 27.89], [4.32, 2.81, 26.52], [2.3, 2.11, 23.2], [4.37, 2.83, 21.96], [-4.49, 5.61, 20.6], [5.14, 7.05, 29.12], [-5.06, 3.51, 27.89], [-3.01, 4.22, 26.52], [-5.06, 3.54, 23.2], [-3.03, 4.23, 21.94], [5.13, 7.06, 20.52], [-2.2, 8.46, 29.12], [4.73, 4.93, 27.89], [6.77, 5.64, 26.52], [4.79, 4.96, 23.19], [6.76, 5.73, 21.87], [-2.28, 8.34, 20.48], [1.47, 7.76, 29.12], [-0.16, 9.17, 27.89], [-6.68, 4.93, 26.52], [-0.17, 9.2, 23.16], [-6.71, 4.95, 21.97], [1.48, 7.74, 20.51]], "largest_force_eV_per_A": 0.069}, "notes_on_the_results": {"warnings": ["The joined cell has rearranged, moving an atom of O in TaO₂ by 2.8 Å, and another search could end elsewhere.", "The crystals have begun to react or mix, and the values include that. These atoms have lost at least half of their shortest bonds to their own crystal, and are bonded to the other: 1 O of TaO₂ (from Ta to Y)."]}, "run_times": ["structure search with the learned potential PET-MAD and D3 (132 atoms): 235 s on 16 vCPUs (Intel Xeon).", "r²SCAN+rVV10 relaxation of a slab in our DFT code, 2 runs (42 to 132 atoms): 178 to 2,497 s each on 16 vCPUs (Intel Xeon).", "r²SCAN+rVV10 single point of a slab in our DFT code, 2 runs (42 to 132 atoms): 60 to 977 s each on 16 vCPUs (AMD EPYC).", "r²SCAN+rVV10 relaxation of a slab in our DFT code (90 atoms): 264 s on 16 vCPUs (Intel Xeon).", "r²SCAN+rVV10 single point of a slab in our DFT code (90 atoms): 92 s on 16 vCPUs (AMD EPYC)."]}